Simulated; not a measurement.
{"material": "amorphous SiO₂/largely crystalline HfO₂ with an oxide layer of 50% Eu and 50% Rb", "family": "dipole layers between amorphous silica and largely crystalline hafnia", "design": {"dopant": "Eu", "codopant": "Rb", "share": 50}, "added_cations_1e14_per_cm2": {"Eu": 3.63, "Rb": 3.63}, "method": "Learned potentials made this structure. NEP89 quenched the two films, and PET-MAD relaxed them, and then, with every mass set to 25 u, melted the middle of the stack at 5000 K, held it at 3200 K for 4.5 ps, cooled it to 1400 K in 9 ps and then to 100 K, and relaxed it. r²SCAN in VASP at 420 eV (PAW, Γ point, dipole correction) then relaxed it for up to 12 steps, towards 0.12 eV/Å. Atoms tagged 0 stayed where the potentials put them, and those tagged 2 moved as one body. A threshold shift is the vacuum step of a blank, which is the same stack with a layer of HfO₂, less this stack's. The learned potential is poor for open 4f shells, so it melted Y in place of Eu, and only the DFT relaxation tells the two apart. There Eu is trivalent, with its 4f electrons held in the core, so their levels are left out of the gap. Our DFT code has no PAW file of Eu, Gd or Yb with 4f in the core, so VASP calculated these cells. The undoped ones are our DFT code's.", "check_against_measurements": "This method missed its check: for six elements, differences between mean shifts were 0.32 V off, where 0.25 was allowed and predicting no change gives 0.44. That supports a large change's direction, and not its size. The other quantities are unchecked. No measured shift was compared for Eu. No measured shift was compared for Rb.", "limits": "There is no silicon channel, gate metal or fixed charge, and the layer was put at the interface by hand. The potentials have no explicit long-range electrostatics. PET-MAD's energies favour large dipoles more than r²SCAN's do, so it probably exaggerates differences between layers. The slab's free faces can set its gap. The melt's height is fixed by an assumed volume for each oxide, which the added thickness mostly repeats.", "note": "This is one small glass. Its step scatters from glass to glass by 0.6 to 1.2 V, depending on the layer, so only the mean of many is a prediction. A state's shares are of its weight inside VASP's PAW spheres, and another division would give other shares.", "zero_of_the_shifts": "The blank only adds HfO₂ to HfO₂, which should shift nothing, yet its vacuum step lies 0.26 ± 0.05 V from that of the stack with no layer, for an unknown cause. So the zero of these shifts is unsure by about that much, and those from the blank were mostly more negative than the measured ones.", "threshold_shift_of_all_cells_V": {"mean": -1.35, "standard_error": 0.097, "cells": 124, "mean_from_the_stack_with_no_layer": -1.085}, "r2SCAN": {"vacuum_step_hafnia_less_silica_eV": 0.409, "slab_gap_eV": 3.717, "highest_filled_state_shares": {"O": 0.87, "Si": 0.0, "Hf": 0.05, "Eu": 0.08, "Rb": 0.0}, "lowest_empty_state_shares": {"O": 0.56, "Si": 0.31, "Hf": 0.0, "Eu": 0.1, "Rb": 0.03}, "threshold_shift_V": -1.36, "largest_force_left_eV_per_angstrom": 0.227, "dopants": {"Eu": {"effective_coordination_number": 4.74, "oxygen_bond_angstrom": 2.24, "share_of_its_oxygens_on_Si": 0.5, "share_of_its_oxygens_on_Hf": 0.5}, "Rb": {"effective_coordination_number": 5.76, "oxygen_bond_angstrom": 2.901, "share_of_its_oxygens_on_Si": 0.76, "share_of_its_oxygens_on_Hf": 0.24}}, "Si_O_Si_bridges": 44, "oxygens_on_one_Si": 8, "O_O_bonds": 0}, "structure_from_the_learned_potentials": {"cell_angstrom": [10.5, 10.5, 29.0], "elements": "O O O O Si O O Si O O O Si O O Si O O Si O O O O O O O O O O Si O Si O Si O O Si O Si O O O O Si O Si O O Si O O Si Si Si O O Si O O O O O Si Si O Si Si O Si Si Si O O O O O O O O O O Hf Hf Hf Hf Hf O Hf O O Hf Hf O O O O O O O O Hf O O O Hf Hf O Hf O O Hf Hf O Hf O O Hf O O O O O O Hf O O Hf Hf Hf O O Hf Hf Hf O Hf O O O O O O O O O O Eu Eu Eu O Eu O O O O Rb Rb O Rb Rb O", "tags": "0100001010110000100011001011011001110111011010101010100011111110001101102121212122212111221212222211221212211112222121111221121121112222111112211111111111111111", "positions_angstrom": [[1.927, 1.31, 7.516], [6.886, 9.888, 11.516], [3.949, 4.829, 5.745], [0.362, 1.265, 5.395], [1.901, 1.433, 5.883], [4.692, 8.739, 5.261], [9.021, 5.012, 13.75], [2.369, 4.428, 5.875], [9.556, 10.27, 11.453], [0.579, 6.617, 7.319], [9.542, 3.73, 11.482], [8.939, 3.561, 13.011], [9.398, 4.539, 7.096], [5.057, 4.369, 7.946], [8.849, 8.543, 5.941], [2.846, 0.21, 5.369], [1.274, 8.905, 11.786], [0.757, 1.27, 8.633], [10.086, 7.746, 5.22], [2.122, 8.178, 5.74], [10.341, 6.89, 15.039], [0.675, 2.57, 9.618], [7.41, 8.107, 5.308], [7.438, 3.297, 8.321], [5.875, 3.423, 10.392], [5.612, 6.641, 6.555], [5.011, 7.894, 9.406], [6.538, 5.666, 9.522], [5.364, 5.053, 6.515], [1.111, 4.757, 14.075], [6.682, 2.506, 11.459], [6.166, 9.104, 7.379], [8.04, 3.655, 6.844], [2.58, 2.79, 13.439], [0.074, 5.056, 9.428], [8.667, 8.488, 9.079], [9.86, 1.13, 7.828], [0.308, 9.477, 10.698], [5.488, 1.484, 11.845], [1.609, 4.255, 11.434], [2.357, 2.89, 5.322], [8.208, 10.047, 9.224], [4.604, 6.466, 13.175], [6.804, 4.389, 6.034], [2.226, 4.284, 12.968], [1.598, 4.3, 7.331], [4.145, 9.838, 11.875], [5.981, 8.136, 6.071], [7.851, 1.681, 10.71], [1.528, 5.65, 5.12], [5.382, 10.467, 11.191], [9.491, 1.085, 6.241], [6.265, 4.181, 9.035], [8.904, 10.156, 5.789], [3.611, 9.394, 7.567], [0.962, 7.053, 5.802], [7.314, 3.256, 12.737], [10.111, 8.314, 9.79], [5.536, 6.802, 11.776], [1.03, 0.035, 9.644], [7.593, 7.732, 10.048], [8.151, 0.102, 10.739], [6.121, 7.045, 10.258], [8.875, 8.168, 7.515], [4.966, 9.235, 8.458], [0.256, 5.11, 7.834], [3.718, 7.704, 13.752], [0.315, 3.888, 10.531], [3.306, 9.262, 5.967], [10.231, 5.318, 14.858], [5.164, 10.482, 9.528], [8.444, 2.309, 6.021], [2.598, 6.589, 23.818], [2.644, 0.215, 20.23], [2.593, 1.34, 23.821], [4.402, 8.147, 18.207], [6.095, 9.029, 23.876], [2.478, 2.709, 19.606], [4.342, 1.379, 21.866], [1.354, 0.101, 14.616], [9.596, 5.218, 22.346], [4.346, 2.632, 23.45], [0.847, 7.881, 23.448], [9.448, 4.398, 18.209], [7.844, 7.882, 23.448], [0.98, 0.231, 18.2], [0.837, 6.793, 19.686], [9.587, 0.286, 20.193], [7.845, 1.382, 21.866], [0.846, 2.631, 23.449], [0.905, 1.438, 19.768], [2.596, 9.029, 23.88], [2.772, 8.858, 16.366], [0.847, 4.103, 22.06], [0.842, 1.38, 21.864], [2.596, 3.78, 23.878], [9.594, 6.586, 23.818], [7.843, 6.631, 21.863], [7.748, 5.569, 18.2], [2.657, 9.393, 18.381], [6.094, 6.588, 23.818], [9.596, 3.777, 23.871], [2.552, 7.97, 19.863], [2.598, 10.468, 22.351], [9.519, 9.471, 18.459], [6.095, 1.339, 23.821], [6.095, 5.218, 22.347], [6.155, 2.77, 20.084], [9.538, 5.427, 20.113], [7.868, 6.93, 19.758], [4.389, 1.558, 19.697], [7.845, 9.354, 22.06], [6.096, 10.468, 22.35], [9.596, 9.026, 23.871], [6.096, 3.78, 23.875], [7.878, 1.661, 19.691], [4.343, 6.629, 21.861], [7.876, 8.284, 18.253], [6.087, 7.976, 19.983], [4.409, 5.528, 18.031], [6.037, 5.462, 20.228], [4.345, 4.102, 22.061], [4.345, 7.88, 23.448], [7.765, 0.311, 18.285], [2.187, 3.261, 16.61], [7.846, 2.632, 23.449], [6.122, 9.409, 18.406], [6.12, 4.205, 18.661], [4.346, 9.352, 22.061], [2.686, 5.45, 20.172], [2.734, 4.174, 18.247], [4.325, 6.82, 19.75], [9.597, 10.467, 22.348], [0.849, 9.354, 22.062], [2.596, 5.217, 22.348], [7.845, 4.104, 22.059], [6.073, 0.259, 20.188], [9.486, 9.738, 16.495], [4.564, 2.997, 18.142], [9.647, 7.969, 20.008], [0.731, 8.168, 18.051], [9.596, 1.335, 23.821], [0.844, 6.628, 21.864], [9.861, 2.719, 19.313], [3.562, 5.219, 12.834], [1.082, 2.222, 15.012], [0.653, 8.745, 15.833], [4.592, 7.658, 16.047], [4.325, 0.198, 18.236], [2.625, 9.506, 13.263], [7.723, 3.065, 18.064], [0.892, 5.258, 18.289], [5.521, 6.118, 14.447], [9.92, 4.388, 16.162], [3.38, 2.344, 10.144], [7.846, 7.771, 13.936], [9.652, 2.438, 13.874], [7.703, 1.027, 15.701], [4.787, 3.365, 15.156], [6.018, 9.122, 16.365]]}, "structure_after_r2SCAN": {"cell_angstrom": [10.5, 10.5, 29.0], "elements": "O O O O Si O O Si O O O Si O O Si O O Si O O O O O O O O O O Si O Si O Si O O Si O Si O O O O Si O Si O O Si O O Si Si Si O O Si O O O O O Si Si O Si Si O Si Si Si O O O O O O O O O O Hf Hf Hf Hf Hf O Hf O O Hf Hf O O O O O O O O Hf O O O Hf Hf O Hf O O Hf Hf O Hf O O Hf O O O O O O Hf O O Hf Hf Hf O O Hf Hf Hf O Hf O O O O O O O O O O Eu Eu Eu O Eu O O O O Rb Rb O Rb Rb O", "tags": "0100001010110000100011001011011001110111011010101010100011111110001101102121212122212111221212222211221212211112222121111221121121112222111112211111111111111111", "positions_angstrom": [[1.927, 1.31, 7.516], [7.037, 9.927, 11.518], [3.949, 4.829, 5.745], [0.362, 1.265, 5.395], [1.901, 1.433, 5.883], [4.692, 8.739, 5.261], [9.067, 5.036, 13.556], [2.369, 4.428, 5.875], [9.677, 10.377, 11.41], [0.579, 6.617, 7.319], [9.512, 3.72, 11.355], [8.919, 3.573, 12.88], [9.398, 4.539, 7.096], [5.057, 4.369, 7.946], [8.849, 8.543, 5.941], [2.846, 0.21, 5.369], [1.398, 8.962, 11.805], [0.757, 1.27, 8.633], [10.086, 7.746, 5.22], [2.122, 8.178, 5.74], [10.327, 6.852, 14.889], [0.663, 2.596, 9.548], [7.41, 8.107, 5.308], [7.438, 3.297, 8.321], [5.834, 3.434, 10.369], [5.612, 6.641, 6.555], [5.045, 7.861, 9.348], [6.657, 5.664, 9.397], [5.364, 5.053, 6.515], [1.198, 4.848, 13.827], [6.666, 2.515, 11.412], [6.166, 9.104, 7.379], [8.04, 3.655, 6.844], [2.54, 2.711, 13.253], [0.05, 5.096, 9.406], [8.739, 8.519, 9.083], [9.86, 1.13, 7.828], [0.417, 9.507, 10.72], [5.519, 1.445, 11.823], [1.647, 4.255, 11.289], [2.357, 2.89, 5.322], [8.286, 10.08, 9.209], [4.718, 6.273, 12.991], [6.804, 4.389, 6.034], [2.293, 4.226, 12.804], [1.598, 4.3, 7.331], [4.368, 9.643, 11.807], [5.981, 8.136, 6.071], [7.851, 1.72, 10.655], [1.528, 5.65, 5.12], [5.522, 10.426, 11.156], [9.491, 1.085, 6.241], [6.264, 4.176, 9.02], [8.904, 10.156, 5.789], [3.611, 9.394, 7.567], [0.962, 7.053, 5.802], [7.28, 3.304, 12.665], [10.18, 8.36, 9.805], [5.633, 6.684, 11.64], [1.113, 0.056, 9.633], [7.634, 7.757, 9.996], [8.262, 0.165, 10.713], [6.192, 7.016, 10.16], [8.875, 8.168, 7.515], [4.966, 9.235, 8.458], [0.256, 5.11, 7.834], [3.774, 7.458, 13.562], [0.315, 3.903, 10.466], [3.306, 9.262, 5.967], [10.316, 5.302, 14.617], [5.253, 10.476, 9.501], [8.444, 2.309, 6.021], [2.745, 6.714, 23.32], [2.77, 0.328, 19.714], [2.741, 1.465, 23.323], [4.489, 8.369, 17.852], [6.243, 9.154, 23.379], [2.616, 2.839, 19.158], [4.49, 1.504, 21.369], [1.398, 0.178, 14.329], [9.744, 5.343, 21.848], [4.494, 2.758, 22.953], [0.994, 8.006, 22.95], [9.591, 4.509, 17.847], [7.992, 8.007, 22.95], [1.164, 0.494, 17.622], [0.97, 6.965, 19.241], [9.746, 0.41, 19.691], [7.992, 1.507, 21.368], [0.994, 2.756, 22.951], [1.057, 1.579, 19.281], [2.744, 9.155, 23.382], [2.924, 8.906, 15.861], [0.995, 4.228, 21.562], [0.989, 1.506, 21.367], [2.744, 3.906, 23.38], [9.742, 6.711, 23.321], [7.991, 6.757, 21.366], [7.9, 5.697, 17.743], [2.778, 9.563, 17.921], [6.242, 6.714, 23.32], [9.744, 3.902, 23.374], [2.664, 8.113, 19.408], [2.746, 10.593, 21.854], [9.607, 9.616, 18.03], [6.243, 1.465, 23.323], [6.243, 5.343, 21.85], [6.292, 2.89, 19.626], [9.673, 5.565, 19.668], [7.995, 7.049, 19.291], [4.528, 1.702, 19.221], [7.993, 9.48, 21.563], [6.243, 10.594, 21.853], [9.744, 9.151, 23.374], [6.244, 3.905, 23.377], [8.003, 1.78, 19.229], [4.491, 6.755, 21.364], [7.999, 8.423, 17.806], [6.23, 8.104, 19.504], [4.538, 5.737, 17.562], [6.182, 5.606, 19.749], [4.493, 4.228, 21.563], [4.493, 8.005, 22.95], [7.87, 0.446, 17.813], [2.372, 3.451, 16.238], [7.994, 2.758, 22.951], [6.242, 9.533, 17.962], [6.281, 4.333, 18.225], [4.493, 9.478, 21.564], [2.845, 5.595, 19.701], [2.878, 4.346, 17.859], [4.448, 6.983, 19.318], [9.745, 10.593, 21.851], [0.997, 9.479, 21.564], [2.744, 5.343, 21.85], [7.993, 4.23, 21.562], [6.201, 0.388, 19.698], [9.551, 9.899, 16.075], [4.691, 3.189, 17.742], [9.766, 8.093, 19.524], [0.878, 8.413, 17.652], [9.744, 1.461, 23.323], [0.992, 6.754, 21.366], [10.009, 2.843, 18.901], [3.716, 5.012, 12.62], [1.014, 2.201, 14.957], [0.693, 8.796, 15.41], [4.691, 7.486, 15.791], [4.464, 0.38, 17.732], [2.889, 9.469, 13.326], [7.873, 3.197, 17.67], [1.024, 5.444, 17.858], [5.677, 5.939, 14.23], [10.07, 4.282, 15.865], [3.336, 2.207, 10.285], [7.873, 7.768, 13.989], [9.614, 2.413, 13.692], [7.644, 0.956, 15.151], [4.821, 3.231, 14.897], [6.119, 9.095, 15.946]]}, "run_times": ["melt and quench of 2 cells with the learned potential PET-MAD, 64 runs (160 atoms): 1,997 to 6,272 s each on 4 vCPUs (AMD EPYC, Intel Xeon).", "r²SCAN relaxation in VASP, 124 runs (160 atoms): 859 to 5,820 s each on 16 vCPUs (AMD EPYC, Intel Xeon).", "HSE06 single point in VASP, 4 runs (160 atoms): 1,174 to 1,704 s each on 16 vCPUs (AMD EPYC).", "r²SCAN relaxation in VASP, with no result as it passed its time limit: 24,004 s on 16 vCPUs (AMD EPYC)."]}